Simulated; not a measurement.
{"material": "amorphous Mg₀.₈Si₀.₂O₁.₀₃N₀.₁₁ on 4H-SiC", "family": "amorphous insulators on GaN and silicon carbide", "design": {"channel": "4H-SiC", "host": "Mg", "guest": "Si", "share": 0.2, "nitrogen": 0.1}, "what": "one cell of amorphous Mg₀.₈Si₀.₂O₁.₀₃N₀.₁₁", "formula": "Mg48N6O63Si12", "method": "Quenched from the melt with the learned potential PET-MAD, which also gave the vibrations, and relaxed with its cell in r²SCAN (our DFT code). The gap with vibrations is from one snapshot, so its difference from the gap at rest is noisy. A gap is at Γ. It passes over one filled level for every 20 anions, and up to as many empty ones that are spread over fewer than ten atoms. The optical permittivity is from r²SCAN in VASP.", "check_against_measurements": {"summary": "Barriers for holes were compared with 18 photoemission values from three groups, mostly of simple oxides on GaN. A change of insulator within one group's values was 0.63 eV off, against 1.03 eV for predicting no change, but among the metal oxides alone it was hardly better than predicting no change. Barriers for electrons failed the same check (1.6 eV off, no better than no change), and oxynitrides, the interface's own dipole and the other properties are unchecked.", "properties": {"barrier for holes": {"bar": "missed, with an error in a change of 0.63 eV, where 0.5 was allowed and predicting no change gives 1.03", "least_change_taken_as_resolved": "0.65 eV"}}, "failed": {"barrier for electrons": "an error in a change of 1.63 eV, against a bar of 0.50 and 1.60 for predicting no change"}}, "known_limit": "Against 12 measured cases on GaN and SiC, ten of this method's conduction edges were within about 0.8 eV, as often high as low. MgO's was about 3 eV too low, and that of an oxide of Al and Ti 1.5 eV too high. So a change in the barrier for electrons between insulators was no better than predicting none.", "caveats": ["By our own rule, a cell is partly crystallised if its cations' strongest Bragg peak is over half a perfect crystal's. Glassy ones have 0.15 to 0.4 of it, and some lie between.", "The hybrid's gaps of these glasses can miss those of real films by about 2 eV either way. Silica's is 9.9 eV against a measured 8.9 (Afanas'ev and Stesmans, 2000), and MgO's barriers on GaN are 2.3 eV for holes and 0.1 for electrons, against a measured 1.2 and 2.8 (Supardan and colleagues, 2019)."], "quench_ps": 14.1, "partly_crystallised": false, "density_g_cm3": 2.813, "optical_permittivity_zz": 2.78, "gap_ev": {"r2scan": 3.223, "hse06": 4.08, "dielectric_dependent_pbe0": 5.737, "dielectric_dependent_pbe0_with_vibrations": 5.714}, "cations": {"Mg": {"anions_around": 4.5, "median_bond_angstrom": 2.025}, "Si": {"anions_around": 4.0, "median_bond_angstrom": 1.643}}, "largest_force_left_ev_angstrom": 0.009, "structure_from_learned_potential": {"lattice_angstrom": [[11.555, 0.0, 0.0], [0.0, 11.555, 0.0], [0.0, 0.0, 11.555]], "sites_fractional": [["Si", 0.3603, 0.1765, 0.9615], ["O", 0.2518, 0.8004, 0.2248], ["O", 0.9511, 0.8022, 0.2384], ["O", 0.972, 0.8508, 0.5582], ["Mg", 0.5422, 0.8096, 0.1174], ["O", 0.5167, 0.179, 0.2788], ["O", 0.2628, 0.2745, 0.937], ["Si", 0.2632, 0.9044, 0.3214], ["O", 0.3657, 0.1938, 0.5674], ["Mg", 0.2343, 0.3502, 0.7931], ["Si", 0.8243, 0.1126, 0.3188], ["Mg", 0.3817, 0.6793, 0.971], ["Si", 0.7084, 0.3867, 0.9888], ["Mg", 0.7038, 0.6068, 0.7668], ["Mg", 0.0729, 0.8563, 0.9174], ["Mg", 0.9386, 0.4666, 0.1488], ["N", 0.6114, 0.4218, 0.0947], ["O", 0.3663, 0.4534, 0.1592], ["Mg", 0.9514, 0.7227, 0.6706], ["Mg", 0.8869, 0.6159, 0.3557], ["O", 0.2986, 0.6372, 0.8225], ["O", 0.713, 0.4499, 0.8617], ["O", 0.5464, 0.6547, 0.7793], ["O", 0.2331, 0.6581, 0.0593], ["Mg", 0.2884, 0.9124, 0.0878], ["Mg", 0.9467, 0.088, 0.9254], ["O", 0.8268, 0.5934, 0.1945], ["Si", 0.5224, 0.4476, 0.4306], ["O", 0.6103, 0.3405, 0.4629], ["O", 0.7796, 0.7326, 0.4251], ["O", 0.2001, 0.037, 0.606], ["Mg", 0.3704, 0.1588, 0.2093], ["O", 0.5417, 0.7705, 0.5155], ["O", 0.1042, 0.449, 0.8288], ["Mg", 0.0539, 0.0646, 0.4432], ["Mg", 0.6132, 0.1252, 0.8687], ["O", 0.6887, 0.2456, 0.9622], ["N", 0.8437, 0.3366, 0.6331], ["O", 0.7929, 0.7521, 0.7169], ["O", 0.8573, 0.0145, 0.0627], ["Mg", 0.7973, 0.8471, 0.5529], ["Mg", 0.8728, 0.7265, 0.0983], ["O", 0.4428, 0.214, 0.0645], ["O", 0.1049, 0.7033, 0.7347], ["N", 0.5013, 0.6373, 0.1244], ["O", 0.0214, 0.1903, 0.0404], ["Mg", 0.8869, 0.2378, 0.1282], ["O", 0.7119, 0.5262, 0.6143], ["Mg", 0.4368, 0.5307, 0.7901], ["O", 0.9656, 0.0988, 0.2921], ["O", 0.0813, 0.4494, 0.06], ["O", 0.2293, 0.8627, 0.8302], ["Mg", 0.9723, 0.9623, 0.1806], ["O", 0.7005, 0.9764, 0.9059], ["Mg", 0.7484, 0.8245, 0.2859], ["O", 0.4642, 0.9412, 0.7122], ["Si", 0.8449, 0.4727, 0.5825], ["Mg", 0.8051, 0.1391, 0.5965], ["O", 0.2235, 0.2521, 0.1971], ["O", 0.9676, 0.9491, 0.8218], ["Mg", 0.4567, 0.2329, 0.712], ["Mg", 0.3387, 0.9392, 0.5879], ["Si", 0.239, 0.7431, 0.7542], ["O", 0.2888, 0.0593, 0.9946], ["O", 0.0554, 0.6387, 0.3978], ["O", 0.3004, 0.0107, 0.2338], ["Mg", 0.9968, 0.2534, 0.6735], ["Mg", 0.7952, 0.3373, 0.3689], ["O", 0.4367, 0.1344, 0.8506], ["O", 0.1471, 0.4307, 0.3499], ["Mg", 0.0262, 0.8052, 0.4031], ["Mg", 0.2959, 0.3838, 0.2906], ["O", 0.3186, 0.7656, 0.6389], ["Si", 0.2244, 0.1729, 0.5675], ["O", 0.1988, 0.5244, 0.5532], ["Mg", 0.5915, 0.0282, 0.6297], ["Mg", 0.3344, 0.4181, 0.5625], ["O", 0.568, 0.8522, 0.2935], ["Mg", 0.3722, 0.6862, 0.4898], ["Mg", 0.0971, 0.536, 0.6878], ["Mg", 0.6643, 0.3498, 0.6189], ["N", 0.6326, 0.1981, 0.7029], ["O", 0.4058, 0.3693, 0.4082], ["O", 0.7272, 0.827, 0.0985], ["O", 0.9419, 0.5594, 0.6345], ["Si", 0.48, 0.4967, 0.0783], ["O", 0.4713, 0.5338, 0.5332], ["O", 0.4239, 0.4957, 0.951], ["Mg", 0.7828, 0.2927, 0.7987], ["Mg", 0.4991, 0.7788, 0.6869], ["O", 0.7557, 0.1919, 0.2225], ["Mg", 0.6555, 0.5629, 0.1966], ["Mg", 0.7996, 0.9077, 0.7852], ["O", 0.9312, 0.3404, 0.2592], ["O", 0.4206, 0.8493, 0.9998], ["Si", 0.5054, 0.8805, 0.423], ["Mg", 0.3301, 0.6408, 0.2024], ["O", 0.6188, 0.0244, 0.1115], ["Mg", 0.4977, 0.1929, 0.4434], ["O", 0.7519, 0.9811, 0.6405], ["O", 0.3827, 0.3865, 0.7203], ["O", 0.844, 0.4807, 0.4415], ["O", 0.1692, 0.2665, 0.6593], ["O", 0.0075, 0.7156, 0.9981], ["O", 0.1334, 0.93, 0.3725], ["O", 0.974, 0.1082, 0.5883], ["O", 0.8462, 0.3817, 0.0319], ["Mg", 0.0104, 0.3404, 0.9405], ["Mg", 0.2358, 0.3794, 0.0695], ["Mg", 0.3809, 0.9526, 0.8646], ["O", 0.1653, 0.1934, 0.4406], ["Mg", 0.1575, 0.1151, 0.0947], ["N", 0.3576, 0.8613, 0.4237], ["O", 0.9345, 0.2267, 0.8295], ["Si", 0.1644, 0.5514, 0.4167], ["O", 0.7722, 0.9841, 0.3173], ["O", 0.1081, 0.9345, 0.0755], ["N", 0.5417, 0.0146, 0.4632], ["O", 0.5972, 0.5358, 0.3522], ["O", 0.2862, 0.6038, 0.365], ["Mg", 0.0816, 0.2806, 0.3093], ["Mg", 0.0375, 0.9753, 0.6658], ["O", 0.8006, 0.1813, 0.4357], ["Si", 0.7262, 0.9642, 0.0455], ["Mg", 0.1195, 0.5811, 0.9552], ["Mg", 0.1109, 0.7582, 0.1349], ["Mg", 0.65, 0.6353, 0.4891], ["Mg", 0.6003, 0.2239, 0.1339], ["Mg", 0.6019, 0.0322, 0.2872]]}, "structure_after_r2scan": {"lattice_angstrom": [[11.264, 0.188, 0.268], [0.188, 11.582, 0.046], [0.268, 0.046, 11.755]], "sites_fractional": [["Si", 0.36, 0.1756, 0.9603], ["O", 0.2517, 0.7956, 0.2306], ["O", 0.9477, 0.7983, 0.2344], ["O", 0.9661, 0.8512, 0.5624], ["Mg", 0.5433, 0.8014, 0.1179], ["O", 0.5053, 0.1809, 0.2752], ["O", 0.259, 0.2735, 0.9349], ["Si", 0.2655, 0.896, 0.3266], ["O", 0.3709, 0.1942, 0.567], ["Mg", 0.2259, 0.3437, 0.7914], ["Si", 0.826, 0.1159, 0.3128], ["Mg", 0.3915, 0.6788, 0.9693], ["Si", 0.7144, 0.386, 0.9887], ["Mg", 0.6964, 0.6092, 0.7776], ["Mg", 0.0689, 0.866, 0.9221], ["Mg", 0.9407, 0.4704, 0.1473], ["N", 0.6136, 0.4148, 0.0969], ["O", 0.3679, 0.4499, 0.1661], ["Mg", 0.9451, 0.7253, 0.6727], ["Mg", 0.8928, 0.6176, 0.3477], ["O", 0.283, 0.6311, 0.8344], ["O", 0.7193, 0.4555, 0.8661], ["O", 0.53, 0.6549, 0.7992], ["O", 0.2375, 0.656, 0.065], ["Mg", 0.2892, 0.9093, 0.095], ["Mg", 0.9371, 0.0987, 0.9205], ["O", 0.8251, 0.5979, 0.1936], ["Si", 0.5224, 0.4503, 0.4315], ["O", 0.6184, 0.3449, 0.4606], ["O", 0.7903, 0.7397, 0.4253], ["O", 0.2026, 0.0375, 0.6077], ["Mg", 0.3714, 0.1425, 0.1929], ["O", 0.5511, 0.768, 0.5161], ["O", 0.0999, 0.4527, 0.8276], ["Mg", 0.055, 0.0687, 0.4382], ["Mg", 0.6141, 0.1339, 0.8666], ["O", 0.6994, 0.2479, 0.9532], ["N", 0.8408, 0.3404, 0.6203], ["O", 0.7803, 0.7556, 0.724], ["O", 0.8583, 0.0097, 0.0547], ["Mg", 0.7885, 0.8483, 0.5554], ["Mg", 0.8712, 0.7271, 0.0922], ["O", 0.4473, 0.2167, 0.0535], ["O", 0.1015, 0.7071, 0.7298], ["N", 0.5034, 0.6318, 0.1187], ["O", 0.0168, 0.1924, 0.032], ["Mg", 0.8925, 0.2486, 0.1346], ["O", 0.7027, 0.5329, 0.6244], ["Mg", 0.4269, 0.5236, 0.7983], ["O", 0.9732, 0.1056, 0.2829], ["O", 0.0863, 0.4507, 0.0567], ["O", 0.2296, 0.86, 0.8316], ["Mg", 0.9618, 0.9605, 0.1796], ["O", 0.6955, 0.9839, 0.9071], ["Mg", 0.757, 0.8244, 0.285], ["O", 0.4631, 0.9341, 0.7091], ["Si", 0.8403, 0.4807, 0.5851], ["Mg", 0.7986, 0.142, 0.594], ["O", 0.2227, 0.2456, 0.1935], ["O", 0.9643, 0.9561, 0.8203], ["Mg", 0.4528, 0.2303, 0.711], ["Mg", 0.3358, 0.9266, 0.5937], ["Si", 0.2356, 0.7394, 0.7592], ["O", 0.2932, 0.0616, 0.0089], ["O", 0.057, 0.6375, 0.3946], ["O", 0.3096, 0.9993, 0.24], ["Mg", 0.9947, 0.2547, 0.6653], ["Mg", 0.7984, 0.3432, 0.3896], ["O", 0.4342, 0.1281, 0.8471], ["O", 0.1573, 0.4298, 0.3479], ["Mg", 0.018, 0.8037, 0.4068], ["Mg", 0.3086, 0.3606, 0.2905], ["O", 0.3248, 0.7541, 0.6462], ["Si", 0.2273, 0.1707, 0.5651], ["O", 0.1928, 0.5197, 0.5509], ["Mg", 0.5849, 0.028, 0.6267], ["Mg", 0.3305, 0.4132, 0.5662], ["O", 0.5749, 0.8486, 0.2929], ["Mg", 0.3759, 0.6821, 0.4924], ["Mg", 0.094, 0.5393, 0.6897], ["Mg", 0.6545, 0.3582, 0.6187], ["N", 0.6325, 0.2032, 0.7001], ["O", 0.4084, 0.3701, 0.4129], ["O", 0.7243, 0.8296, 0.0904], ["O", 0.9366, 0.5628, 0.6371], ["Si", 0.4808, 0.4915, 0.0792], ["O", 0.4695, 0.5299, 0.5386], ["O", 0.4206, 0.485, 0.9574], ["Mg", 0.7813, 0.3003, 0.7911], ["Mg", 0.5048, 0.7709, 0.6872], ["O", 0.756, 0.1937, 0.2197], ["Mg", 0.654, 0.5574, 0.1947], ["Mg", 0.7949, 0.9128, 0.7851], ["O", 0.9299, 0.3492, 0.265], ["O", 0.4246, 0.8476, 0.0011], ["Si", 0.511, 0.8772, 0.4237], ["Mg", 0.3297, 0.6349, 0.2048], ["O", 0.6172, 0.0335, 0.114], ["Mg", 0.4986, 0.1935, 0.4379], ["O", 0.749, 0.9843, 0.6422], ["O", 0.3792, 0.3849, 0.7213], ["O", 0.8317, 0.4983, 0.4463], ["O", 0.1694, 0.2678, 0.6546], ["O", 0.0123, 0.7205, 0.9956], ["O", 0.1305, 0.9259, 0.3791], ["O", 0.9727, 0.1108, 0.5841], ["O", 0.8509, 0.3857, 0.0348], ["Mg", 0.0107, 0.3452, 0.9382], ["Mg", 0.2446, 0.3808, 0.0694], ["Mg", 0.385, 0.9465, 0.8657], ["O", 0.1718, 0.1926, 0.4399], ["Mg", 0.1469, 0.1152, 0.097], ["N", 0.3601, 0.8561, 0.4287], ["O", 0.9373, 0.2365, 0.823], ["Si", 0.1698, 0.5491, 0.4156], ["O", 0.7839, 0.9852, 0.3031], ["O", 0.1087, 0.934, 0.0796], ["N", 0.5483, 0.0114, 0.4594], ["O", 0.5945, 0.5406, 0.3518], ["O", 0.2939, 0.6054, 0.37], ["Mg", 0.0846, 0.2856, 0.3101], ["Mg", 0.0323, 0.9756, 0.6615], ["O", 0.799, 0.1769, 0.4319], ["Si", 0.7235, 0.9672, 0.0422], ["Mg", 0.1319, 0.5836, 0.9544], ["Mg", 0.111, 0.7577, 0.1359], ["Mg", 0.6644, 0.6306, 0.4822], ["Mg", 0.6013, 0.2245, 0.1327], ["Mg", 0.601, 0.0314, 0.2836]]}, "run_times": ["r²SCAN and HSE06 on the channel's crystal in our DFT code (8 atoms): 8 s on 16 vCPUs (Intel Xeon).", "melt, quench and vibrations of the glass with PET-MAD, 6 runs (129 atoms): 1,455 to 1,826 s each on 4 vCPUs (Intel Xeon).", "r²SCAN relaxation of the glass in our DFT code, 6 runs (129 atoms): 192 to 346 s each on 16 vCPUs (Intel Xeon).", "levels of the glass in our DFT code, once with HSE06 and twice with dielectric-dependent PBE0, 6 runs (129 atoms): 408 to 715 s each on 16 vCPUs (Intel Xeon).", "melt and quench of the insulator on the channel with PET-MAD, 10 runs (297 atoms): 570 to 1,697 s each on 16 vCPUs (AMD EPYC, Intel Xeon).", "r²SCAN relaxation of the stack in our DFT code, 10 runs (393 atoms): 175 to 640 s each on 16 vCPUs (Intel Xeon)."]}